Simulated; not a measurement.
{"formula": "La6Sn3N2", "space_group": "I4/mmm", "property": "Mössbauer parameters", "of": {"nucleus": "119Sn"}, "method": {"name": "r²SCAN", "program": "dft", "known_error": "In our tests its isomer shifts missed 27 measured ones by 0.12 mm/s on average, and its splittings were typically a quarter off, and too large for tin(II)."}, "notes": ["The parameters are for atoms at rest. Velocities are for the γ ray of 23.87 keV. The splitting has the sign of eQVzz, for the excited level's tabulated quadrupole moment Q of −132 mb (Stone, IAEA, INDC(NDS)-0833, 2021). A site's number counts its element's sites in the structure's order.", "The isomer shift is against CaSnO₃ or SnO₂, from the density at the nucleus by a straight line that is fitted to the measured shifts of 27 sites. How well it ranks similar crystals hasn't been tested.", "Spin–orbit coupling is left out, which can move the gradients at and beside Sn. In our tests it moved some heavy elements' by next to nothing, and Bi's in Bi₂Se₃ by over half."], "caution": "The crystal's structure or ground state is in some doubt; see the notes after the results.", "values": {"sites": {"Sn1": {"isomer_shift_mm_per_s": 1.87, "quadrupole_splitting_mm_per_s": -0.07, "Vzz_1e21_V_per_m2": 0.83, "asymmetry": 0, "Vzz_axis": "along c"}, "Sn2": {"isomer_shift_mm_per_s": 1.88, "quadrupole_splitting_mm_per_s": 0.11, "Vzz_1e21_V_per_m2": -1.28, "asymmetry": 0, "Vzz_axis": "along c (towards a neighbouring La)"}}, "mean_isomer_shift_mm_per_s": 1.87}, "structure": {"cell": {"a": 4.997, "c": 26.428}, "sites": [["La", "4e", 0, 0, 0.3054], ["La", "8g", 0, 0.5, 0.0851], ["Sn", "2a", 0, 0, 0], ["Sn", "4e", 0, 0, 0.1752], ["N", "4e", 0, 0, 0.3938]], "relaxed_in": "r²SCAN", "starting_structure": "a calculated one from the Alexandria database"}, "ground_state": {"method": "r²SCAN", "program": "dft", "energy_above_hull_meV_per_atom": 0, "magnetic_order": "none"}, "notes_on_the_results": {"notes": ["At Sn2, a coarser mesh of k-points changes the quadrupole splitting by 0.01 mm/s.", "By Löwdin's projections, Sn1's valence shell holds 1.39 s and 3.30 p electrons, of which the p orbital along the axis of Vzz holds 1.03 electrons, and the two across it 1.14 each on average; Sn2's valence shell holds 1.44 s and 3.28 p electrons, of which the p orbital along the axis of Vzz holds 1.09 electrons, and the two across it 1.09 each on average. These counts move charge from anions to cations, so they compare only between sites with like neighbours, and to about 0.03 electron. In our tests an imbalance of under 0.2 electron followed the gradient poorly. In a few test crystals an s electron was worth about +3.6 mm/s of shift, and a p electron −0.4.", "The remaining notes are on the crystal's structure and ground state.", "The ground state's bands, in r²SCAN, touch or overlap only slightly, and that functional can close a real gap."]}, "run_times": {"this_property": ["r²SCAN single point with electric field gradients (11 atoms, 675 k-points): 12 s on 16 vCPUs (AMD EPYC).", "r²SCAN single point with electric field gradients (11 atoms, 288 k-points): 22 s on 4 vCPUs (AMD EPYC).", "r²SCAN single point (11 atoms, 288 k-points): 38 s on 4 vCPUs (AMD EPYC).", "Together these used 7.2 vCPU-minutes."]}}